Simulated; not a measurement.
{"formula": "Cu3Au", "space_group": "Pm-3m", "property": "the elastic constants, and the bulk, shear and Young's moduli", "method": {"name": "small strains, starting from the crystal as relaxed in BLYP", "program": "our DFT code", "run_in": "BLYP", "as_run": ["Our DFT code strained the relaxed crystal, in BLYP."], "in_general": "The cell is strained slightly along each independent direction, its atoms are relaxed, and the elastic constants are read from the stresses, in the ground state's own method and magnetic order. The moduli are Hill's means for a dense polycrystal at 0 K. They say how a perfect crystal gives at first, and nothing of when it yields or breaks. Our DFT code, VASP or ABINIT gives the forces and stresses, and our own scripts fit the constants to them. Outside our DFT code they also relax the atoms, and they correct VASP's stress for its cutoff."}, "notes": ["Our DFT code strained the relaxed crystal, in BLYP."], "structure": {"cell": {"a": 3.864}, "sites": [["Cu", "3c", 0, 0.5, 0.5], ["Au", "1a", 0, 0, 0]], "relaxed_in": "BLYP", "starting_structure": "a measured one from the Crystallography Open Database"}, "values": {"bulk_modulus_in_GPa": 113, "shear_modulus_in_GPa": 29, "Young's_modulus_in_GPa": 81}, "notes_on_the_results": {"notes": ["Elastic constants in GPa (atoms relaxed under strains of about 2%): C₁₁ = 138, C₁₂ = 100, C₄₄ = 39.4.", "A polycrystal, by Hill's mean: bulk modulus 113 GPa, shear modulus 29.3 GPa, Young's modulus 81.0 GPa, Poisson's ratio 0.38."]}, "run_times": {"this_calculation": ["Our DFT code, BLYP relaxation in a fixed cell for the elastic constants, 2 runs (4 atoms, 19×19×19 k-mesh, 1 step): 9 to 12 s each on 16 vCPUs (AMD EPYC)."]}}